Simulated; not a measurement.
{"step": "AlHI2* → AlI2* + H*", "face": "D0₂₃-ZrAl₃(110)", "about": "Part of a network of reactions for the thermal atomic layer deposition of ZrAl3 on itself. The slab was cut from the crystal at rev-vdW-DF2's lattice (a = 4.007, c = 17.296 Å), and is 8.6 Å thick, with its lowest 57% of atoms held and Al outermost. In rev-vdW-DF2 it had the lowest surface energy of 26 endings of 5 low-index faces that aren't polar, each in its smallest cell, at chemical potentials midway between those of the film's equilibria with its two neighbouring solids. In rev-vdW-DF2's tests of this slab with Cl, CO and an adatom, a finer k-mesh than the energies' moved an energy of adsorption by up to 0.03 eV (1.9%), a wider cell (where the site was the same) by 0.01 eV (0.7%), and more held layers by 0.05 eV (3.6%), where the percentages are of those energies' mean size. The film is taken to be this form of the crystal, though it may grow in another, or be amorphous.", "method": "Plane-wave PAW DFT in our DFT code. rev-vdW-DF2 made the structures and vibrations, from starts that learned potentials proposed, and r²SCAN+rVV10, optB88-vdW and RPBE are single points on those structures. optB88-vdW is close kin to rev-vdW-DF2, so their agreement shows little, and RPBE has no dispersion, so it binds large fragments too weakly. A star marks what is adsorbed. Each fragment is alone in its cell on a clean face, where a film that grows is crowded and rough. Energies are electronic, with no zero-point energy unless they say so. The slab is Al66Zr18, with its lowest 48 atoms held, in a cell of 1.47 nm² by 25 Å, with a dipole correction. Its k-mesh is 2×2 shifted for structures and 3×3 shifted for energies, which are extrapolated from a Gaussian smearing of 0.2 eV. Each energy had a search for lower electronic states. rev-vdW-DF2's also tested for a magnet, and the other methods have spin only where it found one. Wavenumbers are with the slab held still, so by the reduced mass the stretch of a bond to one of its atoms is too low, by up to about half where that atom is much the lighter. Reactants and products are each at their lowest found, and apart, from runs that aren't among those timed here. Free molecules and solids were relaxed in rev-vdW-DF2 too, in cells and meshes of their own, and each method has one cutoff for them and the slab. Atoms count as bonded within 1.22 times the sum of their covalent radii plus 0.1 Å, and hollows of different stacking aren't told apart.", "search": "The learned potential PET-MAD began 18 scans and 40 guesses with the bonds half made, and refined the lowest, which it also tried at 24 other places. Another learned potential climbed from 32 copies of the lowest tops. DFT tried 2 of the lowest paths, and a lower one may exist. Moves between sites and conformers are taken to be faster than the step. One calculator jumped between all these structures, which is the likely cause of any warning on its trajectory's energy.", "known_errors": ["Against 15 barriers of small molecules on Ru, Rh, Ir and NiAl, derived from measurements (three are those of functionals that match molecular beams, one of them RPBE), the mean absolute error was 0.41 eV (46% of the mean size) in rev-vdW-DF2, 0.50 (55%) in r²SCAN+rVV10, 0.35 (39%) in optB88-vdW and 0.16 (18%) in RPBE. On average rev-vdW-DF2 put the 7 from the gas 0.56 eV (77%) too low, the 5 splittings on the surface 0.29 eV (31%) too low and the 3 recombinations 0.28 eV (22%) too high. In rev-vdW-DF2, 29 differences between them of over 0.2 eV (0.87 on average) were 58% off, and 86% had the right sign. So rev-vdW-DF2 missed our pass mark (0.2 eV and 25%, with differences under 50% off and 85% right in sign). RPBE met it. Trends between faces are barely tested. No measured case had a halogen, a precursor or a large ligand, or was on Mo or a silicide.", "In all 26 whole reactions that were checked against tabulated enthalpies (of metal halides, carbonyls and RuO₄), all four methods put the way from the gaseous precursor to the film too far uphill, by a mean 1.6 to 1.9 eV a molecule (47% to 57% of the mean size). Their spread doesn't show this error, and how it's shared among the steps is unknown.", "A random 162 steps were searched again on PET-MAD alone, about three times as hard and from another seed. In rev-vdW-DF2 its top was over 0.1 eV lower (about 14% of a typical barrier) in 24, and that much higher in 11. Only 10 of the lower ones were converged saddles that lead to the products, and those were at most 0.5 eV lower.", "As a test of the program alone, VASP made r²SCAN+rVV10 single points on the same structures for 1099 steps of smaller fragments without spin. Its barriers differed from our DFT code's by a mean 0.004 eV (0.6% of their mean size), and by at most 0.03."], "outcome": "The top is a saddle that was converged on DFT's forces, with a negative curvature along its mode. DFT relaxations from its two sides gave the structures before and after it. Those could stop at 0.05 eV/Å, so either may be a shelf and no true minimum.", "top_above_the_reactants_eV": {"rev-vdW-DF2": 0.31, "r²SCAN+rVV10": 0.38, "optB88-vdW": 0.32, "RPBE": 0.3, "range": "0.08 eV, 24% of their mean size (0.07 eV without RPBE)"}, "top_above_the_free_molecule_eV": {"rev-vdW-DF2": -2.26, "r²SCAN+rVV10": -2.37, "optB88-vdW": -2.19, "RPBE": -1.47, "range": "0.90 eV, 43% of their mean size (0.18 eV without RPBE)", "signs": "agree"}, "reaction_energy_eV": {"rev-vdW-DF2": 0.14, "r²SCAN+rVV10": 0.19, "optB88-vdW": 0.17, "RPBE": 0.12, "range": "0.07 eV, 45% of their mean size (0.05 eV without RPBE)", "signs": "agree"}, "rates": {"about": "By transition-state theory, at kT/h over the highest in free energy of the top and the two sides, with no tunnelling, diffusion or count of equivalent paths. Where two fragments meet, a constant is per site, and is to be multiplied by both coverages. The adsorbate's atoms vibrate harmonically on a rigid slab, with imaginary modes and those under 50 cm⁻¹ raised to that, which understates the entropy of what is loosely bound.", "°C": [200, 300, 400], "forward": {"rev-vdW-DF2_zero_point_change_to_the_top_eV": -0.06, "rev-vdW-DF2_prefactor_over_the_top_at_300_°C_per_s": "1.6e+13", "log10_rate_constant_per_s": {"rev-vdW-DF2": [10.4, 11.0, 11.4], "r²SCAN+rVV10": [9.7, 10.4, 10.8], "optB88-vdW": [10.3, 10.9, 11.3], "RPBE": [10.5, 11.1, 11.4], "range": [0.8, 0.7, 0.6], "range_without_RPBE": [0.7, 0.6, 0.6]}}, "backward": {"rev-vdW-DF2_zero_point_change_to_the_top_eV": -0.03, "rev-vdW-DF2_prefactor_over_the_top_at_300_°C_per_s": "9.0e+12", "log10_rate_constant_per_s": {"rev-vdW-DF2": [11.4, 11.7, 11.9], "r²SCAN+rVV10": [11.2, 11.5, 11.8], "optB88-vdW": [11.6, 11.9, 12.1], "RPBE": [11.2, 11.6, 11.8], "range": [0.4, 0.4, 0.3], "range_without_RPBE": [0.4, 0.4, 0.3]}}, "from_the_gas": {"about": "Of an ideal gas that is trapped at every collision, and then either leaves or takes this step, on 15 sites a nm².", "collisions_per_site_and_s_at_10_Pa": [4800.0, 4400.0, 4000.0], "log10_chance_per_collision": {"rev-vdW-DF2": [0.0, 0.0, 0.0], "r²SCAN+rVV10": [0.0, 0.0, 0.0], "optB88-vdW": [0.0, 0.0, 0.0], "RPBE": [0.0, 0.0, 0.0], "range": [0.0, 0.0, 0.0], "range_without_RPBE": [0.0, 0.0, 0.0]}}}, "in_rev-vdW-DF2": {"apart": {"AlHI2*": "Al to 3 Al and 1 Zr; H to 1 Al; I to 1 Al (×2)", "AlI2*": "Al to 4 Al and 1 Zr; I to 1 Al (×2)", "H*": "H to 2 Al"}, "along_the_path": {"before": {"eV_against_the_top_on_the_structures_mesh": -0.3, "parting_Al1–H2_Å": 1.81, "bonded": "Al to 3 Al and 1 Zr; H to 1 Al; I to 1 Al (×2)"}, "top": {"eV_against_the_top_on_the_structures_mesh": 0.0, "parting_Al1–H2_Å": 3.15, "bonded": "Al to 4 Al and 1 Zr; H to 1 Al; I to 1 Al (×2)"}, "after": {"eV_against_the_top_on_the_structures_mesh": -0.17, "parting_Al1–H2_Å": 3.69, "bonded": "Al to 4 Al and 1 Zr; H to 2 Al; I to 1 Al (×2)"}}, "at_the_top": {"bonds_to_the_slab_Å": {"Al1–Zr(s)": [2.7], "Al1–Al(s)": [2.93, 2.93, 2.93, 2.99], "H2–Al(s)": [1.65], "I3–Al(s)": [2.97], "I4–Al(s)": [2.95]}, "own_bonds_Å": {"Al1–I3": 2.64, "Al1–I4": 2.66}, "bader_charge_e": -1.39, "bader_charges_e": {"Al1": 0.72, "H2": -0.7, "I3": -0.71, "I4": -0.7}, "work_function_eV": {"clean": 4.21, "with_it": 4.41}, "d_band_centre_of_the_bonded_atoms_when_clean_eV": 1.24, "largest_move_of_a_slab_atom_Å": 0.14, "wavenumbers_cm-1": "294i 24 28 33 60 68 97 138 282 315 427 1598", "structure_Å": "Al1 0.00 0.00 1.21; H2 0.02 3.13 1.54; I3 2.16 -0.22 2.71; I4 -2.10 -0.07 2.86; Zr(s) -0.08 0.17 -1.48; Al(s) -0.63 2.64 0.12; Al(s) -2.60 0.64 0.04; Al(s) 2.60 -0.36 -0.22; Al(s) 0.50 -2.45 -0.31"}}, "notes": ["No barrier was sought between the gas and its adsorbed state."], "run_times": ["a search for a fragment's poses with the learned potential PET-MAD (88 atoms): 485 s on 16 vCPUs (AMD EPYC).", "a search for a step's saddles with the learned potential PET-MAD (88 atoms): 596 s on 16 vCPUs (AMD EPYC).", "rev-vdW-DF2 search for a saddle and its ends in our DFT code, with the learned potential PET-MAD choosing the steps (88 atoms): 1,278 s on 16 vCPUs (Intel Xeon).", "rev-vdW-DF2 relaxation of a slab in our DFT code (84 atoms): 34 s on 16 vCPUs (Intel Xeon).", "rev-vdW-DF2 single point on a slab in our DFT code, with a search for lower electronic states, 3 runs (84 to 88 atoms): 63 to 287 s each on 16 vCPUs (AMD EPYC, Intel Xeon).", "r²SCAN+rVV10 single point on a slab in our DFT code, with a search for lower electronic states, 2 runs (84 to 88 atoms): 99 to 116 s each on 16 vCPUs (AMD EPYC).", "optB88-vdW single point on a slab in our DFT code, with a search for lower electronic states, 2 runs (84 to 88 atoms): 39 to 56 s each on 16 vCPUs (AMD EPYC).", "RPBE single point on a slab in our DFT code, with a search for lower electronic states, 2 runs (84 to 88 atoms): 31 to 91 s each on 16 vCPUs (AMD EPYC, Intel Xeon).", "searches for saddles and their ends with a learned potential, and not DFT (88 atoms): 6 s on one shared H100.", "rev-vdW-DF2 force constants of an adsorbate by finite differences in our DFT code (88 atoms): 254 s on 16 vCPUs (AMD EPYC)."]}